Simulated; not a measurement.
{"fragment": "Ni(PF3)4", "formula": "NiP4F12", "covered_by": "H*, 18 in the cell, or 11.0 a nm²", "face": "NiAl(110)", "about": "Part of a network of reactions for the thermal atomic layer deposition of NiAl on itself. The slab was cut from the crystal at rev-vdW-DF2's lattice (a = 2.881 Å), and is 6.2 Å thick, with its lowest 50% of atoms held and Al and Ni outermost. In rev-vdW-DF2 it had the lowest surface energy of 8 endings of 5 low-index faces that aren't polar, each in its smallest cell, at chemical potentials midway between those of the film's equilibria with its two neighbouring solids. In rev-vdW-DF2's tests of this slab with Cl, CO and an adatom, a finer k-mesh than the energies' moved an energy of adsorption by up to 0.02 eV (1.2%), a wider cell (where the site was the same) by 0.01 eV (1.1%), and more held layers by 0.04 eV (2.9%), where the percentages are of those energies' mean size.", "method": "Plane-wave PAW DFT in our DFT code. rev-vdW-DF2 made the structures and vibrations, from starts that learned potentials proposed, and r²SCAN+rVV10, optB88-vdW and RPBE are single points on those structures. optB88-vdW is close kin to rev-vdW-DF2, so their agreement shows little. RPBE has no dispersion, so it binds large fragments too weakly, to the slab and to each other. A star marks what is adsorbed. Energies are electronic, with no zero-point energy unless they say so. PET-MAD ran with D3 dispersion. The slab is Al56Ni56, with its lowest 56 atoms held, in a cell of 1.64 nm² by 27.5 Å, with a dipole correction. Its k-mesh is 2×2 shifted for structures and 3×3 for energies, which are extrapolated from a Gaussian smearing of 0.2 eV. Each energy had a search for lower electronic states. rev-vdW-DF2's also tested for a magnet, and the other methods have spin only where it found one. In a bond or a structure the slab's atoms are marked (s) and the layer's (l), and z is from the slab's highest atom under the layer alone. Atoms count as bonded within 1.22 times the sum of their covalent radii plus 0.1 Å, and hollows of different stacking aren't told apart. Wavenumbers are with the slab held still, so by the reduced mass the stretch of a bond to one of its atoms is too low, by up to about half where that atom is much the lighter. The layer is held still too, so the stretch of a heavy atom's bond to one of its light atoms can be several times too low. The layer's copies are spectators, and whatever the equation names is added to them. Every structure has that same count, which stay whole on the slab but are arranged anew, and its energy is taken against the layer alone, as its own search arranged it, which needn't be the lowest way. What is added can squeeze the spectators into the rest of a small cell, which can cost more than on a wide face at this coverage. Only a metal atom that is added, bare or in a complex, may bond to spectators, and not if one of its ligands is their like. Any other bond to one counts as another species, and so as another step. Whether such a layer would form, or last at a process's temperature, isn't tested here.", "the_layer_alone_in_rev-vdW-DF2": {"copies_by_their_bonds": {"H to 1 Al and 2 Ni": 13, "H to 1 Al and 1 Ni": 3, "H to 2 Al and 1 Ni": 2}}, "known_errors": ["Against 9 binding energies of H, O and small molecules on Ru, Rh and Ir, derived from measurements, the mean absolute error was 0.33 eV (29% of the mean size) in rev-vdW-DF2, 0.49 (43%) in r²SCAN+rVV10, 0.33 (29%) in optB88-vdW and 0.29 (25%) in RPBE. In rev-vdW-DF2, all of them were too strong. RPBE's error is mostly that of NH₃ and two alkanes, which it binds too weakly or not at all. In rev-vdW-DF2, 7 differences between them of over 0.2 eV (0.61 on average) were 25% off, and 100% had the right sign. So rev-vdW-DF2 missed our pass mark (0.2 eV and 25%, with differences under 50% off and 85% right in sign). Trends between faces are barely tested. No measured case had a halogen, a precursor or a large ligand, or was on Mo or a compound.", "In all 26 whole reactions that were checked against tabulated enthalpies (of metal halides, carbonyls and RuO₄), all four methods put the way from the gaseous precursor to the film too far uphill, by a mean 1.6 to 1.9 eV a molecule (47% to 57% of the mean size). Their spread doesn't show this error, and how it's shared among the steps is unknown.", "That check is of clean faces. Among spectators only two values were checked, water's binding among O on Ru and CO's barrier to burning among O on Rh (with 0.44 of a layer, against the measured 0.5), and the mean absolute error was 0.18 eV (20% of the mean size) in rev-vdW-DF2, 0.33 (37%) in r²SCAN+rVV10, 0.18 (21%) in optB88-vdW and 0.27 (30%) in RPBE. These are too few for a pass.", "A lower arrangement may exist. A fragment that is no step's reactant has seldom had such a start.", "Of 161 random states and tops on covered faces, a search twice as long from another seed found one lower by over 0.1 eV for 29 (18%), by 1.12 eV at most, and only a higher one for 25. It found one for 1 of the 2 that had none.", "In 14 random cases with no spin in the narrower cells, VASP's r²SCAN+rVV10 gave the saddles' heights over their two ends within 0.008 eV of this program's on average (1.0% of their mean size), and 0.04 eV at worst."], "search": "The learned potential PET-MAD relaxed 56 starts, and then 32 changes to the lowest. The starts brought the free molecule down onto the layer or into a hole in it, or took its poses from the clean face, so a lower form may lie behind a barrier. Another learned potential relaxed the lowest again. DFT relaxed 4 of the proposed structures.", "reaction": "Ni(PF3)4(g) → Ni(PF3)4*", "its_energy_eV": {"covered": {"rev-vdW-DF2": -0.53, "r²SCAN+rVV10": -0.62, "optB88-vdW": -0.74, "RPBE": 0.25, "range": "0.99 eV, 185% of their mean size (0.21 eV without RPBE)", "signs": "differ, but only by RPBE's"}, "clean": {"rev-vdW-DF2": -0.45, "r²SCAN+rVV10": -0.52, "optB88-vdW": -0.63, "RPBE": 0.18}}, "rise_from_the_clean_face_eV": {"rev-vdW-DF2": -0.08, "r²SCAN+rVV10": -0.1, "optB88-vdW": -0.11, "RPBE": 0.07, "range": "0.18 eV, of values near zero (0.03 eV without RPBE)", "signs": "differ, but only by RPBE's"}, "in_rev-vdW-DF2": {"bonded": "it lies clear of the slab", "bonded_on_the_clean_face": "no bond to the slab", "bonds_to_the_slab_Å": "none, and the nearest contact is 3.50 Å", "own_bonds_Å": {"Ni1–P3": 2.1, "F2–P3": 1.58, "P3–F4": 1.58, "P3–F5": 1.58, "Ni1–P7": 2.1, "F6–P7": 1.58, "P7–F8": 1.58, "P7–F9": 1.58, "Ni1–P11": 2.1, "F10–P11": 1.58, "P11–F12": 1.58, "P11–F13": 1.58, "Ni1–P15": 2.1, "F14–P15": 1.58, "P15–F16": 1.58, "P15–F17": 1.58}, "bader_charge_e": -0.09, "bader_charges_e": {"Ni1": -0.01, "F2": -0.79, "P3": 2.39, "F4": -0.79, "F5": -0.79, "F6": -0.79, "P7": 2.36, "F8": -0.8, "F9": -0.81, "F10": -0.79, "P11": 2.37, "F12": -0.81, "F13": -0.8, "F14": -0.81, "P15": 2.37, "F16": -0.79, "F17": -0.8}, "work_function_eV": {"the_layer_alone": 4.53, "with_it": 4.51}, "wavenumbers_cm-1": "4 11 14 18 25 26 28 37 39 41 52 53 59 61 63 153 154 155 188 201 204 204 204 205 314 315 316 336 336 341 353 354 359 361 362 481 481 485 497 793 794 805 812 815 816 831 833 841 842 845 896", "to_the_nearest_spectators_Å": ["F13–H(l) 2.89", "F17–H(l) 3.01", "F17–H(l) 3.10"], "structure_Å": "Ni1 0.00 0.00 4.75; F2 1.09 0.74 7.64; P3 -0.03 -0.02 6.85; F4 -1.28 0.57 7.60; F5 0.05 -1.41 7.60; F6 0.03 3.13 5.23; P7 -0.05 2.00 4.13; F8 -1.32 2.55 3.36; F9 1.06 2.57 3.16; F10 2.69 -1.59 5.23; P11 1.76 -0.95 4.12; F12 1.68 -2.20 3.16; F13 2.88 -0.14 3.35; F14 -2.70 -0.34 3.07; P15 -1.69 -1.04 4.07; F16 -2.75 -1.52 5.13; F17 -1.52 -2.41 3.30; H(l) 1.89 0.46 0.71; H(l) -0.58 -1.31 0.67; H(l) -3.03 -2.67 0.61"}, "run_times": ["a search for a fragment's layers with the learned potential PET-MAD (151 atoms): 2,914 s on 16 vCPUs (AMD EPYC).", "anneals by molecular dynamics, and relaxations with a learned potential, and not DFT (130 atoms): 34 s on one shared H100.", "relaxations with a learned potential, and not DFT, 2 runs (130 to 147 atoms): 1 to 3 s each on one shared H100.", "rev-vdW-DF2 relaxation of a slab in our DFT code, 8 runs (130 to 147 atoms): 80 to 1,362 s each on 16 vCPUs (AMD EPYC, Intel Xeon).", "rev-vdW-DF2 single point on a slab in our DFT code, with a search for lower electronic states, 4 runs (130 to 147 atoms): 43 to 1,575 s each on 16 vCPUs (AMD EPYC, Intel Xeon).", "a search for a fragment's poses with the learned potential PET-MAD (129 atoms): 762 s on 16 vCPUs (AMD EPYC).", "a search for a fragment's poses among spectators with the learned potential PET-MAD (147 atoms): 623 s on 16 vCPUs (Intel Xeon).", "r²SCAN+rVV10 single point on a slab in our DFT code, with a search for lower electronic states, 2 runs (130 to 147 atoms): 519 to 600 s each on 16 vCPUs (Intel Xeon).", "optB88-vdW single point on a slab in our DFT code, with a search for lower electronic states, 2 runs (130 to 147 atoms): 133 to 156 s each on 16 vCPUs (Intel Xeon).", "RPBE single point on a slab in our DFT code, with a search for lower electronic states, 2 runs (130 to 147 atoms): 63 to 71 s each on 16 vCPUs (AMD EPYC).", "rev-vdW-DF2 force constants of an adsorbate by finite differences in our DFT code, 3 runs (147 atoms): 684 to 1,366 s each on 16 vCPUs (AMD EPYC, Intel Xeon)."]}